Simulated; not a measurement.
{"formula": "YVO4", "space_group": "I4_1/a", "property": "point defect", "of": {"defect": "Mg on Y's site"}, "method": {"name": "HSE06 supercell at one k-point, with the atoms held where r²SCAN left them after a search in PBEsol, and corrected for its size", "program": "VASP 6.6.1, with our DFT code for the band gap and the permittivities, and pydefect 0.10.1 for the correction", "known_error": "Only two deep acceptors' levels were checked, which were 0.06 and 0.13 eV deeper than measured; it binds localised holes less deeply than our study in r²SCAN, by up to 2 eV in the widest gaps."}, "notes": ["Charges from +1 to −1 were calculated, in a supercell of 60 atoms whose images lie 9.7 Å apart. There, at one mean-value k-point, away from Γ, VASP relaxed eight defect structures with PBEsol, and then, with r²SCAN, the best at each charge that the defect held. A relaxation stops, often at its first step in the second functional, once it is predicted to gain under 4 meV more in the first or 8 meV in the second, and that gain is counted. One that runs out of steps may have up to 50 meV left. The size correction (after Kumagai and Oba) uses a static permittivity of 12.0 to 17.4 by axis.", "This Mg has no valence electron left to give once the defect's charge is −1, so at +1 the further holes are on the host's atoms, some of which may have formed a new bond. Only the nearest neighbours are listed, so longer bonds may be left out.", "The remaining notes are on the crystal's structure and ground state.", "A real form can lie above another if it is made at high pressure or temperature. DFT can also misrank two forms, as r²SCAN puts rutile above anatase, and hcp Co above bcc.", "In our tests on thirteen oxides of pentavalent V, the gap in r²SCAN was from 13% narrower than the measured one to 30% wider, and more often wider."], "caution": "Some of these results are doubtful; see the notes after them.", "structure": {"origin_choice": 2, "cell": {"a": 5.028, "c": 11.203}, "sites": [["Y", "4a", 0, 0.25, 0.125], ["V", "4b", 0, 0.25, 0.625], ["O", "16f", 0.1446, 0.0034, 0.2946]], "relaxed_in": "r²SCAN", "starting_structure": "a calculated one from the Materials Project"}, "values": {"host_band_gap_eV": 4.4, "stable_charges": [1, 0, -1], "further_charges_may_be_stable": true, "transition_levels": [{"charges": "+1/0", "above_valence_band_eV": 0.01, "below_conduction_band_eV": 4.39}, {"charges": "0/-1", "above_valence_band_eV": 0.69, "below_conduction_band_eV": 3.71}]}, "ground_state": {"method": "r²SCAN", "program": "our DFT code", "energy_above_hull_meV_per_atom": 24, "magnetic_order": "none"}, "notes_on_the_results": {"notes": ["VASP then ran HSE06 on three of the defect's structures and on the perfect cell, with the atoms held. Those are the states that were stable in r²SCAN or might become so, and the hybrid hasn't tested any other charge. The valence-band top is the perfect cell's highest level, moved by r²SCAN's step from its k-point to the true top, and the gap of 4.4 eV is HSE06's by our DFT code.", "As the Fermi level rises through the gap, the defect's charge goes from +1 to 0, then −1. (+1/0) lies 0.01 eV above the valence-band top and 4.39 eV below the conduction-band bottom. (0/−1) lies 0.69 eV above the valence-band top and 3.71 eV below the conduction-band bottom.", "Counting from the valence-band top, the study from r²SCAN's energies, in the same gap, has (0/−1) at 0.75 eV. That study's energy at a charge of 0 isn't plain r²SCAN's, whose self-interaction tends to spread a carrier. The trapped hole's energy is taken from its orbital, as calculated in the same structure without that carrier.", "At a charge of −1, it has 8 O at 2.29 to 2.39 Å, where Y had 8 O at 2.35 to 2.38 Å. At a charge of 0, with one unpaired electron and 56% of the atoms' spin on one O, it has 8 O at 2.20 to 2.53 Å, where Y had 8 O at 2.35 to 2.38 Å. At a charge of +1, it has 6 O at 1.97 to 2.51 Å, where Y had 8 O at 2.35 to 2.38 Å (of which 2 O are now 2.82 to 3.01 Å away), and lies 0.5 Å off the site, and one O atom has moved 1.6 Å off its site.", "At a charge of +1, HSE06 leaves a force of 1.4 eV/Å, net of any in the perfect cell, on an atom, so that state might gain up to some tenths of an eV by relaxing. With self-interaction taken out, the study in r²SCAN traps a hole 0.75 eV from the valence-band top, at a charge of 0. Methods can differ by half an eV or more on such a carrier, even on one structure.", "No starting structure put a second hole into the first one's distortion, so a state with two may lie lower than any here, which would deepen its level or add one.", "The level (+1/0) lies so near the valence-band top that the charge +1 may not be stable. In the study in r²SCAN, the last hole at a charge of +1 is bound hardly more deeply, if at all, than one that traps itself in the perfect crystal, which gains 0.31 eV with its self-interaction avoided. So it may belong or pass to the host, and that charge may not be stable. In such a compound of V, HSE06's gap may be too wide as well as too narrow, and the levels' depths err with it.", "The remaining notes are on the crystal's structure and ground state.", "The crystal lies 24 meV per atom above another structure of this formula, a measured one (COD 9009764) in space group I4_1/amd."]}, "run_times": {"this_property": ["Our DFT code, r²SCAN single point (12 atoms, 75 k-points): 4 s on 4 vCPUs (Intel Xeon 6975P-C).", "Our DFT code, HSE06 single point with band energies (12 atoms, 32 k-points, bands at 2 k-points): 19 s on 16 vCPUs (Intel Xeon).", "Our DFT code, r²SCAN single point with band energies (12 atoms, 128 k-points, bands at 4 k-points): 6 s on 4 vCPUs (AMD EPYC).", "Our DFT code, r²SCAN DFPT Γ-point phonons, permittivity and Born charges with their ground state (12 atoms, 75 k-points, further k-points of its own for the field's response): 27 s on 4 vCPUs (Intel Xeon 6975P-C).", "pydefect, finite-size charge corrections, 16 runs: 2 to 3 s each on 4 vCPUs (AMD EPYC), summing to 39 s.", "Its runs, timed or not, include those on the perfect crystal, and the semilocal search for the defect's structures."]}}